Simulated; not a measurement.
{"formula": "FeSi", "space_group": "P2_13", "property": "relaxed structure and ground state", "method": {"name": "r²SCAN+D4", "program": "dft", "in_general": "The crystal is relaxed with density functional theory in a plane-wave PAW code, using r²SCAN+D4, with spin. That is r²SCAN, a meta-GGA functional, with the D4 correction for dispersion forces. DFT starts from a learned potential's guess (PET-MAD or PET-OMat) where that lies near the starting structure, and from the starting structure too where the guess goes far. A few collinear magnetic orders are tried wherever a moment survives, and the relaxation keeps the starting symmetry unless such an order lowers it. All this is at 0 K, for perfectly ordered crystals, without zero-point energy, spin–orbit coupling or a Hubbard U. D4 adds an attraction between pairs of atoms, whose strength goes by their elements, their numbers of neighbours and their estimated charges, and a term for triples. For many elements the pairs' strength can change abruptly with the number of neighbours, which put steps of up to 40 meV per atom in the energies of their measured crystals as we scaled the cells. Such steps turned up with Be, Na, Mg, K, Ca, Cr, Mn, Fe, Co, Ni, Rb, Sr, Tc, Ru, Pd, In, Sn, Cs, Ba, Eu, Re, Os, Tl and Pb, though seldom with some of them. Smaller ones, of up to about 7 meV per atom, also turned up with some of the other elements, most often Mo and W.", "caveats": ["r²SCAN puts the magnetic metals Cr, Fe and Co too low in energy beside many of their compounds, so one that has been made can seem unstable, most of all where that element is among its competing phases. In our tests, the formation energies of CoSb, Co₂P, Zr₂Co, HfCo₂, FeGe, FeSi and Cr₃Si lay about 0.1 to 0.2 eV per atom above measured ones, but those of Pt's alloys with Cr or Fe (CrPt₃, FePt, FePt₃ and Fe₃Pt) lay about as far below."]}, "notes": ["r²SCAN puts the magnetic metals Cr, Fe and Co too low in energy beside many of their compounds, so one that has been made can seem unstable, most of all where that element is among its competing phases. In our tests, the formation energies of CoSb, Co₂P, Zr₂Co, HfCo₂, FeGe, FeSi and Cr₃Si lay about 0.1 to 0.2 eV per atom above measured ones, but those of Pt's alloys with Cr or Fe (CrPt₃, FePt, FePt₃ and Fe₃Pt) lay about as far below.", "The dispersion term of r²SCAN+D4 can change abruptly with an atom's number of neighbours. As we scaled measured crystals' cells, this put steps of up to 39 meV per atom in the energies of some with Fe. We didn't check this crystal or its elements' references for such a step. One could make its cell and energy wrong."], "values": {"volume_Å3_per_atom": 10.58, "density_g_per_cm3": 6.59, "formation_energy_eV_per_atom": -0.324, "band_gap_eV": 0.31, "least_direct_gap_eV": 0.34, "magnetic_order": "antiferromagnetic", "net_spin_moment_μB_per_formula_unit": 0.0, "largest_atomic_spin_moment_μB": 0.1}, "structure": {"cell": {"a": 4.391}, "sites": [["Fe", "4a", 0.113, 0.113, 0.113], ["Si", "4a", 0.4087, 0.4087, 0.4087]], "relaxed_in": "r²SCAN+D4", "starting_structure": "a calculated one from the Materials Project", "before_relaxation": {"space_group": "P2_13", "cell": {"a": 4.402}, "sites": [["Fe", "4a", 0.1131, 0.1131, 0.1131], ["Si", "4a", 0.4087, 0.4087, 0.4087]]}}, "notes_on_the_results": {"notes": ["Relaxed FeSi: space group P2_13, 8 atoms in the primitive cell, 10.58 Å³ per atom, 6.59 g/cm³", "Neighbours: Fe has 7 Si (1 at 2.25, 3 at 2.29 and 3 at 2.46 Å) and 6 Fe at 2.69 Å. Si has 7 Fe (1 at 2.25, 3 at 2.29 and 3 at 2.46 Å). The shortest Si–Si distance is 2.72 Å.", "Formation energy: −0.324 eV per atom, from ferromagnetic bcc Fe (space group Im-3m) and Si (space group Fd-3m).", "Magnetism: antiferromagnetic, with no net moment. Spins are opposed in 2/3 of the Fe–Fe pairs at 2.69 Å. The spins form alternating (100) layers, 1.0 to 1.2 Å apart. The moments within atomic spheres, whose radii are about 0.4 of each atom's shortest bond and so grow with it, are Fe ±0.10 μB.", "This is the lowest state found from 14 collinear starts. On the structure relaxed from parallel spins, rougher runs with fewer k-points give the states these energies in meV per Fe, by the share of Fe–Fe pairs that are opposed: parallel (1.2 μB on Fe), 0; this order (2/3 at 2.71 Å, 2/3 at 4.00 Å and 2/3 at 4.27 Å), +13.2; 2/3 at 2.71 Å, 1/3 at 4.00 Å and 2/3 at 4.27 Å (0.3 μB on Fe), +13.5; no moments, +15.0. With each relaxed and with the full k-points, this state lies 1.4 meV per Fe below parallel spins. The list leaves out further states, from +20 up. In the list, the state at 0 is a metal.", "Band gap (r²SCAN+D4): 0.31 eV, indirect, from a point near k = (0.32, 0, 0.04) to a point near k = (0.36, 0.15, 0). The least direct gap is 0.34 eV, at a point near k = (0.37, 0.09, 0). Here k is in the reciprocal axes of the conventional cell."]}, "run_times": {"this_calculation": ["r²SCAN+D4 single point, 7 runs (8 atoms): from 5 s (432 k-points, light settings) to 3.9 min (432 k-points, spin-polarised, light settings) on 4 vCPUs (Intel Xeon), summing to 6.4 min.", "r²SCAN+D4 single point, 11 runs (spin-polarised): from 15 s (8 atoms, 432 k-points, light settings) to 5.1 min (16 atoms, 216 k-points, light settings) on 16 vCPUs (Intel Xeon), summing to 17 min.", "r²SCAN+D4 relaxation, 6 runs (spin-polarised): from 22 s (8 atoms, 432 k-points, 4 steps) to 6.9 min (8 atoms, 250 k-points, 8 steps) on 16 vCPUs, summing to 22 min.", "r²SCAN+D4 relaxation (8 atoms, 432 k-points, 6 steps): 35 s on 4 vCPUs (Intel Xeon).", "r²SCAN+D4 single point with band energies, 3 runs (8 atoms, 1,024 k-points, spin-polarised): from 2.3 min (bands at 60 k-points) to 5.4 min (bands at 409 k-points) on 16 vCPUs, summing to 13 min.", "Together these used 14 vCPU-hours."]}}